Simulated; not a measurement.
{"material": "amorphous Al₀.₈Sn₀.₂O₁.₆ on 4H-SiC", "family": "amorphous insulators on GaN and silicon carbide", "design": {"channel": "4H-SiC", "host": "Al", "guest": "Sn", "share": 0.2, "nitrogen": 0}, "what": "one periodic stack of amorphous Al₀.₈Sn₀.₂O₁.₆ and 4H-SiC(0001), with two interfaces", "formula": "Al36Sn9C120H24O84Si120", "method": "Quenched from the melt with the learned potential PET-MAD, and partly relaxed in r²SCAN with the channel's inner planes held. The barriers use this stack's line-up, HSE06 edges for the channel, and dielectric-dependent PBE0 edges for the vibrating glass. The channel is two mirrored halves, whose backs are capped with hydrogen and face each other across a gap.", "check_against_measurements": {"summary": "Barriers for holes were compared with 18 photoemission values from three groups, mostly of simple oxides on GaN. A change of insulator within one group's values was 0.63 eV off, against 1.03 eV for predicting no change, but among the metal oxides alone it was hardly better than predicting no change. Barriers for electrons failed the same check (1.6 eV off, no better than no change), and oxynitrides, the interface's own dipole and the other properties are unchecked.", "properties": {"barrier for holes": {"bar": "missed, with an error in a change of 0.63 eV, where 0.5 was allowed and predicting no change gives 1.03", "least_change_taken_as_resolved": "0.65 eV"}}, "failed": {"barrier for electrons": "an error in a change of 1.63 eV, against a bar of 0.50 and 1.60 for predicting no change"}}, "known_limit": "Against 12 measured cases on GaN and SiC, ten of this method's conduction edges were within about 0.8 eV, as often high as low. MgO's was about 3 eV too low, and that of an oxide of Al and Ti 1.5 eV too high. So a change in the barrier for electrons between insulators was no better than predicting none.", "caveats": ["By our own rule, a cell is partly crystallised if its cations' strongest Bragg peak is over half a perfect crystal's. Glassy ones have 0.15 to 0.4 of it, and some lie between.", "The hybrid's gaps of these glasses can miss those of real films by about 2 eV either way. Silica's is 9.9 eV against a measured 8.9 (Afanas'ev and Stesmans, 2000), and MgO's barriers on GaN are 2.3 eV for holes and 0.1 for electrons, against a measured 1.2 and 2.8 (Supardan and colleagues, 2019)."], "against_photoemission": "This very pair wasn't compared. In the check's Al₂O₃ on 4H-SiC, the insulator's conduction edge over the channel's valence edge is 0.82 eV below one group's measured value, and the barrier for holes is 0.71 eV above one group's measured value. This design may miss by another amount.", "quench_ps": 13.8, "partly_crystallised": false, "strongest_bragg_peak_of_the_cations": 0.178, "barriers_ev": {"electrons": null, "holes": null}, "r2scan_gap_at_one_k_point_ev": 0.074, "largest_force_left_ev_angstrom": 0.115, "structure_from_learned_potential": {"lattice_angstrom": [[9.228, 5.328, 0.0], [-9.228, 5.328, 0.0], [0.0, 0.0, 45.06]], "sites_fractional": [["Si", 0.9959, 0.4988, 0.6085], ["Si", 0.1609, 0.829, 0.6075], ["Si", 0.9887, 0.9907, 0.6097], ["Si", 0.1669, 0.3324, 0.6106], ["Si", 0.327, 0.6647, 0.6067], ["Si", 0.3285, 0.162, 0.6096], ["Si", 0.4979, 0.4971, 0.6072], ["Si", 0.6605, 0.834, 0.6074], ["Si", 0.4915, 0.9955, 0.6091], ["Si", 0.6604, 0.3345, 0.6104], ["Si", 0.8318, 0.664, 0.6066], ["Si", 0.831, 0.1648, 0.6102], ["C", 0.1612, 0.6644, 0.5933], ["C", 0.3283, 0.9966, 0.5942], ["C", 0.1602, 0.1618, 0.5964], ["C", 0.3308, 0.4977, 0.5943], ["C", 0.4958, 0.8332, 0.5936], ["C", 0.4938, 0.329, 0.5941], ["C", 0.6648, 0.667, 0.5944], ["C", 0.8283, 0.9986, 0.5941], ["C", 0.6618, 0.1652, 0.5967], ["C", 0.8285, 0.4965, 0.5939], ["C", 0.9969, 0.8305, 0.5935], ["C", 0.9991, 0.3319, 0.5958], ["Si", 0.1655, 0.6663, 0.552], ["Si", 0.3327, 0.9995, 0.5525], ["Si", 0.1653, 0.1658, 0.5535], ["Si", 0.3324, 0.4989, 0.5525], ["Si", 0.4997, 0.834, 0.5521], ["Si", 0.4988, 0.3321, 0.5526], ["Si", 0.6665, 0.6669, 0.5522], ["Si", 0.8327, 0.0002, 0.5526], ["Si", 0.6658, 0.1665, 0.5536], ["Si", 0.8324, 0.4991, 0.5524], ["Si", 0.9998, 0.8331, 0.5521], ["Si", 0.0, 0.3329, 0.5533], ["C", 0.1667, 0.5, 0.5384], ["C", 0.3333, 0.8333, 0.5384], ["C", 0.1667, 1.0, 0.5384], ["C", 0.3333, 0.3333, 0.5384], ["C", 0.5, 0.6667, 0.5384], ["C", 0.5, 0.1667, 0.5384], ["C", 0.6667, 0.5, 0.5384], ["C", 0.8333, 0.8333, 0.5384], ["C", 0.6667, 1.0, 0.5384], ["C", 0.8333, 0.3333, 0.5384], ["C", 0.0, 0.6667, 0.5384], ["C", 0.0, 0.1667, 0.5384], ["Si", 0.1667, 0.5, 0.4964], ["Si", 0.3333, 0.8333, 0.4964], ["Si", 0.1667, 1.0, 0.4964], ["Si", 0.3333, 0.3333, 0.4964], ["Si", 0.5, 0.6667, 0.4964], ["Si", 0.5, 0.1667, 0.4964], ["Si", 0.6667, 0.5, 0.4964], ["Si", 0.8333, 0.8333, 0.4964], ["Si", 0.6667, 1.0, 0.4964], ["Si", 0.8333, 0.3333, 0.4964], ["Si", 0.0, 0.6667, 0.4964], ["Si", 0.0, 0.1667, 0.4964], ["C", 0.1667, 0.6667, 0.4824], ["C", 0.3333, 0.0, 0.4824], ["C", 0.1667, 0.1667, 0.4824], ["C", 0.3333, 0.5, 0.4824], ["C", 0.5, 0.8333, 0.4824], ["C", 0.5, 0.3333, 0.4824], ["C", 0.6667, 0.6667, 0.4824], ["C", 0.8333, 0.0, 0.4824], ["C", 0.6667, 0.1667, 0.4824], ["C", 0.8333, 0.5, 0.4824], ["C", 0.0, 0.8333, 0.4824], ["C", 0.0, 0.3333, 0.4824], ["Si", 0.1667, 0.6667, 0.4405], ["Si", 0.3333, 0.0, 0.4405], ["Si", 0.1667, 0.1667, 0.4405], ["Si", 0.3333, 0.5, 0.4405], ["Si", 0.5, 0.8333, 0.4405], ["Si", 0.5, 0.3333, 0.4405], ["Si", 0.6667, 0.6667, 0.4405], ["Si", 0.8333, 0.0, 0.4405], ["Si", 0.6667, 0.1667, 0.4405], ["Si", 0.8333, 0.5, 0.4405], ["Si", 0.0, 0.8333, 0.4405], ["Si", 0.0, 0.3333, 0.4405], ["C", 1.0, 0.5, 0.4267], ["C", 0.1667, 0.8333, 0.4267], ["C", 0.0, 0.0, 0.4267], ["C", 0.1667, 0.3333, 0.4267], ["C", 0.3333, 0.6667, 0.4267], ["C", 0.3333, 0.1667, 0.4267], ["C", 0.5, 0.5, 0.4267], ["C", 0.6667, 0.8333, 0.4267], ["C", 0.5, 1.0, 0.4267], ["C", 0.6667, 0.3333, 0.4267], ["C", 0.8333, 0.6667, 0.4267], ["C", 0.8333, 0.1667, 0.4267], ["Si", 1.0, 0.5, 0.3847], ["Si", 0.1667, 0.8333, 0.3847], ["Si", 0.0, 0.0, 0.3847], ["Si", 0.1667, 0.3333, 0.3847], ["Si", 0.3333, 0.6667, 0.3847], ["Si", 0.3333, 0.1667, 0.3847], ["Si", 0.5, 0.5, 0.3847], ["Si", 0.6667, 0.8333, 0.3847], ["Si", 0.5, 1.0, 0.3847], ["Si", 0.6667, 0.3333, 0.3847], ["Si", 0.8333, 0.6667, 0.3847], ["Si", 0.8333, 0.1667, 0.3847], ["C", 0.1667, 0.6667, 0.3707], ["C", 0.3333, 0.0, 0.3707], ["C", 0.1667, 0.1667, 0.3707], ["C", 0.3333, 0.5, 0.3707], ["C", 0.5, 0.8333, 0.3707], ["C", 0.5, 0.3333, 0.3707], ["C", 0.6667, 0.6667, 0.3707], ["C", 0.8333, 0.0, 0.3707], ["C", 0.6667, 0.1667, 0.3707], ["C", 0.8333, 0.5, 0.3707], ["C", 0.0, 0.8333, 0.3707], ["C", 0.0, 0.3333, 0.3707], ["H", 0.1667, 0.6667, 0.3469], ["H", 0.3333, 0.0, 0.3469], ["H", 0.1667, 0.1667, 0.3469], ["H", 0.3333, 0.5, 0.3469], ["H", 0.5, 0.8333, 0.3469], ["H", 0.5, 0.3333, 0.3469], ["H", 0.6667, 0.6667, 0.3469], ["H", 0.8333, 0.0, 0.3469], ["H", 0.6667, 0.1667, 0.3469], ["H", 0.8333, 0.5, 0.3469], ["H", 0.0, 0.8333, 0.3469], ["H", 0.0, 0.3333, 0.3469], ["Si", 0.0023, 0.5074, 0.0008], ["Si", 0.1686, 0.8413, 0.0005], ["Si", 0.0058, 0.0115, 0.9989], ["Si", 0.1689, 0.3472, 0.9988], ["Si", 0.335, 0.6793, 0.0013], ["Si", 0.3321, 0.1744, 0.0007], ["Si", 0.5034, 0.5058, 0.9973], ["Si", 0.6569, 0.8371, 0.9967], ["Si", 0.4979, 0.0126, 0.0006], ["Si", 0.6702, 0.3439, 0.9988], ["Si", 0.8345, 0.6789, 0.9994], ["Si", 0.8339, 0.1778, 0.999], ["C", 0.1661, 0.672, 0.0152], ["C", 0.3319, 0.0082, 0.0158], ["C", 0.1681, 0.1794, 0.0146], ["C", 0.3387, 0.5098, 0.0132], ["C", 0.5, 0.8441, 0.0145], ["C", 0.5033, 0.3414, 0.0133], ["C", 0.6642, 0.6736, 0.013], ["C", 0.8304, 0.0047, 0.0113], ["C", 0.6684, 0.1767, 0.0141], ["C", 0.8357, 0.5093, 0.0138], ["C", 0.001, 0.8415, 0.0141], ["C", 0.0009, 0.34, 0.0146], ["Si", 0.1663, 0.6673, 0.0562], ["Si", 0.3329, 0.0012, 0.0563], ["Si", 0.1667, 0.169, 0.0556], ["Si", 0.3348, 0.5012, 0.0552], ["Si", 0.5005, 0.8352, 0.0557], ["Si", 0.501, 0.335, 0.0552], ["Si", 0.6657, 0.668, 0.0549], ["Si", 0.8323, 0.0003, 0.0543], ["Si", 0.6671, 0.1687, 0.0555], ["Si", 0.8337, 0.5015, 0.0555], ["Si", 0.0002, 0.8348, 0.0554], ["Si", 0.0002, 0.3338, 0.0557], ["C", 0.1667, 0.5, 0.0697], ["C", 0.3333, 0.8333, 0.0697], ["C", 0.1667, 1.0, 0.0697], ["C", 0.3333, 0.3333, 0.0697], ["C", 0.5, 0.6667, 0.0697], ["C", 0.5, 0.1667, 0.0697], ["C", 0.6667, 0.5, 0.0697], ["C", 0.8333, 0.8333, 0.0697], ["C", 0.6667, 1.0, 0.0697], ["C", 0.8333, 0.3333, 0.0697], ["C", 0.0, 0.6667, 0.0697], ["C", 0.0, 0.1667, 0.0697], ["Si", 0.1667, 0.5, 0.1118], ["Si", 0.3333, 0.8333, 0.1118], ["Si", 0.1667, 1.0, 0.1118], ["Si", 0.3333, 0.3333, 0.1118], ["Si", 0.5, 0.6667, 0.1118], ["Si", 0.5, 0.1667, 0.1118], ["Si", 0.6667, 0.5, 0.1118], ["Si", 0.8333, 0.8333, 0.1118], ["Si", 0.6667, 1.0, 0.1118], ["Si", 0.8333, 0.3333, 0.1118], ["Si", 0.0, 0.6667, 0.1118], ["Si", 0.0, 0.1667, 0.1118], ["C", 0.1667, 0.6667, 0.1258], ["C", 0.3333, 0.0, 0.1258], ["C", 0.1667, 0.1667, 0.1258], ["C", 0.3333, 0.5, 0.1258], ["C", 0.5, 0.8333, 0.1258], ["C", 0.5, 0.3333, 0.1258], ["C", 0.6667, 0.6667, 0.1258], ["C", 0.8333, 0.0, 0.1258], ["C", 0.6667, 0.1667, 0.1258], ["C", 0.8333, 0.5, 0.1258], ["C", 0.0, 0.8333, 0.1258], ["C", 0.0, 0.3333, 0.1258], ["Si", 0.1667, 0.6667, 0.1676], ["Si", 0.3333, 0.0, 0.1676], ["Si", 0.1667, 0.1667, 0.1676], ["Si", 0.3333, 0.5, 0.1676], ["Si", 0.5, 0.8333, 0.1676], ["Si", 0.5, 0.3333, 0.1676], ["Si", 0.6667, 0.6667, 0.1676], ["Si", 0.8333, 0.0, 0.1676], ["Si", 0.6667, 0.1667, 0.1676], ["Si", 0.8333, 0.5, 0.1676], ["Si", 0.0, 0.8333, 0.1676], ["Si", 0.0, 0.3333, 0.1676], ["C", 1.0, 0.5, 0.1815], ["C", 0.1667, 0.8333, 0.1815], ["C", 0.0, 0.0, 0.1815], ["C", 0.1667, 0.3333, 0.1815], ["C", 0.3333, 0.6667, 0.1815], ["C", 0.3333, 0.1667, 0.1815], ["C", 0.5, 0.5, 0.1815], ["C", 0.6667, 0.8333, 0.1815], ["C", 0.5, 1.0, 0.1815], ["C", 0.6667, 0.3333, 0.1815], ["C", 0.8333, 0.6667, 0.1815], ["C", 0.8333, 0.1667, 0.1815], ["Si", 1.0, 0.5, 0.2235], ["Si", 0.1667, 0.8333, 0.2235], ["Si", 0.0, 0.0, 0.2235], ["Si", 0.1667, 0.3333, 0.2235], ["Si", 0.3333, 0.6667, 0.2235], ["Si", 0.3333, 0.1667, 0.2235], ["Si", 0.5, 0.5, 0.2235], ["Si", 0.6667, 0.8333, 0.2235], ["Si", 0.5, 1.0, 0.2235], ["Si", 0.6667, 0.3333, 0.2235], ["Si", 0.8333, 0.6667, 0.2235], ["Si", 0.8333, 0.1667, 0.2235], ["C", 0.1667, 0.6667, 0.2375], ["C", 0.3333, 0.0, 0.2375], ["C", 0.1667, 0.1667, 0.2375], ["C", 0.3333, 0.5, 0.2375], ["C", 0.5, 0.8333, 0.2375], ["C", 0.5, 0.3333, 0.2375], ["C", 0.6667, 0.6667, 0.2375], ["C", 0.8333, 0.0, 0.2375], ["C", 0.6667, 0.1667, 0.2375], ["C", 0.8333, 0.5, 0.2375], ["C", 0.0, 0.8333, 0.2375], ["C", 0.0, 0.3333, 0.2375], ["H", 0.1667, 0.6667, 0.2613], ["H", 0.3333, 0.0, 0.2613], ["H", 0.1667, 0.1667, 0.2613], ["H", 0.3333, 0.5, 0.2613], ["H", 0.5, 0.8333, 0.2613], ["H", 0.5, 0.3333, 0.2613], ["H", 0.6667, 0.6667, 0.2613], ["H", 0.8333, 0.0, 0.2613], ["H", 0.6667, 0.1667, 0.2613], ["H", 0.8333, 0.5, 0.2613], ["H", 0.0, 0.8333, 0.2613], ["H", 0.0, 0.3333, 0.2613], ["O", 0.9963, 0.5103, 0.644], ["O", 0.7864, 0.2609, 0.8486], ["O", 0.3291, 0.1429, 0.6455], ["Al", 0.3066, 0.9871, 0.6635], ["O", 0.6138, 0.6015, 0.8359], ["O", 0.8612, 0.0149, 0.7503], ["O", 0.9667, 0.5193, 0.8632], ["O", 0.4609, 0.1338, 0.7353], ["Al", 0.1697, 0.9598, 0.8859], ["O", 0.518, 0.2825, 0.8503], ["O", 0.2983, 0.7372, 0.86], ["O", 0.7637, 0.4567, 0.8092], ["Al", 0.993, 0.6248, 0.8963], ["O", 0.1328, 0.5956, 0.9111], ["Al", 0.1002, 0.2936, 0.7252], ["Sn", 0.9672, 0.5618, 0.8197], ["O", 0.1842, 0.3389, 0.6471], ["O", 0.3271, 0.6887, 0.9654], ["O", 0.8067, 0.4811, 0.6926], ["O", 0.2998, 0.3051, 0.9124], ["O", 0.118, 0.5245, 0.8063], ["O", 0.5758, 0.1709, 0.7977], ["O", 0.1578, 0.8317, 0.645], ["O", 0.3865, 0.8541, 0.8022], ["O", 0.0449, 0.1479, 0.9174], ["Al", 0.3365, 0.1654, 0.8435], ["O", 0.9849, 0.8138, 0.703], ["Al", 0.1847, 0.1459, 0.9391], ["O", 0.1841, 0.8434, 0.9656], ["O", 0.1331, 0.6574, 0.6987], ["O", 0.8237, 0.6845, 0.9641], ["Al", 0.7107, 0.7652, 0.8174], ["O", 0.6919, 0.3683, 0.9626], ["O", 0.6105, 0.5847, 0.9076], ["O", 0.3292, 0.6743, 0.6421], ["O", 0.6823, 0.1481, 0.6979], ["O", 0.5127, 0.6889, 0.7393], ["Al", 0.9364, 0.9466, 0.7209], ["Al", 0.942, 0.3401, 0.8734], ["O", 0.4981, 0.4228, 0.6993], ["Al", 0.6516, 0.4845, 0.6704], ["O", 0.7776, 0.7682, 0.7408], ["O", 0.7441, 0.8553, 0.8519], ["Al", 0.8274, 0.1268, 0.683], ["O", 0.2785, 0.0278, 0.8156], ["Sn", 0.9844, 0.6503, 0.6712], ["O", 0.8351, 0.1595, 0.6457], ["Al", 0.2618, 0.5825, 0.8824], ["O", 0.1353, 0.3992, 0.8756], ["Al", 0.4302, 0.4738, 0.9237], ["Sn", 0.1274, 0.7827, 0.73], ["O", 0.3612, 0.5087, 0.7955], ["Al", 0.8066, 0.3327, 0.7115], ["O", 0.654, 0.354, 0.6455], ["Al", 0.5972, 0.6907, 0.8747], ["O", 0.2329, 0.0246, 0.9211], ["O", 0.18, 0.1116, 0.8668], ["Sn", 0.5746, 0.2984, 0.7631], ["Al", 0.8443, 0.3779, 0.9418], ["O", 0.4882, 0.0258, 0.9656], ["O", 0.9469, 0.2793, 0.7064], ["Al", 0.2869, 0.8706, 0.8337], ["O", 0.022, 0.791, 0.8865], ["Al", 0.5791, 0.9973, 0.7928], ["Sn", 0.8332, 0.0823, 0.9235], ["Al", 0.5353, 0.0291, 0.7207], ["O", 0.8603, 0.7773, 0.7978], ["Al", 0.1366, 0.2352, 0.8847], ["O", 0.8315, 0.6663, 0.6439], ["O", 0.8246, 0.9633, 0.6928], ["Al", 0.4434, 0.8928, 0.8796], ["Al", 0.6564, 0.2893, 0.83], ["O", 0.7865, 0.0949, 0.8024], ["Al", 0.6693, 0.8555, 0.754], ["O", 0.3286, 0.9799, 0.8672], ["O", 0.1782, 0.3798, 0.9633], ["O", 0.7619, 0.3306, 0.7481], ["O", 0.6196, 0.8238, 0.9613], ["O", 0.1169, 0.1325, 0.7195], ["Al", 0.7149, 0.5617, 0.9375], ["O", 0.0097, 0.501, 0.9642], ["O", 0.3484, 0.2574, 0.762], ["Al", 0.6044, 0.6013, 0.7216], ["O", 0.6207, 0.8231, 0.7932], ["Al", 0.7976, 0.8252, 0.6653], ["O", 0.4073, 0.5612, 0.8651], ["O", 0.509, 0.4959, 0.6436], ["O", 0.249, 0.4569, 0.713], ["O", 0.3994, 0.8867, 0.9184], ["O", 0.9532, 0.9536, 0.6444], ["Al", 0.242, 0.2971, 0.7873], ["Al", 0.4272, 0.4849, 0.8318], ["Sn", 0.3491, 0.4492, 0.6743], ["O", 0.5181, 0.5013, 0.9603], ["O", 0.8739, 0.2971, 0.9106], ["O", 0.0666, 0.1049, 0.7984], ["O", 0.4473, 0.8654, 0.7], ["Al", 0.3616, 0.6734, 0.7168], ["O", 0.9834, 0.6707, 0.7632], ["Al", 0.2775, 0.114, 0.7316], ["O", 0.3115, 0.3015, 0.8241], ["Sn", 0.0826, 0.9263, 0.797], ["O", 0.648, 0.834, 0.6447], ["O", 0.9429, 0.163, 0.8684], ["Sn", 0.3038, 0.6531, 0.7866], ["Al", 0.8143, 0.6571, 0.7651], ["O", 0.5554, 0.8123, 0.8953], ["O", 0.5583, 0.9848, 0.8478], ["O", 0.8401, 0.5225, 0.9198], ["O", 0.6396, 0.5115, 0.7554], ["Al", 0.4745, 0.8069, 0.6634], ["O", 0.0948, 0.7746, 0.8227], ["O", 0.3516, 0.5861, 0.9207], ["Al", 0.3294, 0.9674, 0.9434], ["O", 0.4527, 0.6554, 0.6851], ["O", 0.1567, 0.9547, 0.7549], ["Al", 0.9378, 0.136, 0.7793], ["O", 0.2689, 0.9853, 0.7015], ["Sn", 0.7658, 0.0553, 0.8466], ["Al", 0.1837, 0.5383, 0.9442], ["O", 0.2691, 0.7082, 0.747], ["O", 0.0927, 0.2999, 0.7652], ["O", 0.5885, 0.9739, 0.7534], ["O", 0.0305, 0.0323, 0.9643], ["O", 0.8352, 0.2075, 0.9635], ["O", 0.3272, 0.1759, 0.9654], ["O", 0.4614, 0.9674, 0.6462], ["Al", 0.4789, 0.7835, 0.9337], ["O", 0.7023, 0.6639, 0.6871]]}, "structure_after_r2scan": {"lattice_angstrom": [[9.228, 5.328, 0.0], [-9.228, 5.328, 0.0], [0.0, 0.0, 45.06]], "sites_fractional": [["Si", 0.9993, 0.4965, 0.608], ["Si", 0.1635, 0.8266, 0.6075], ["Si", 0.9903, 0.9871, 0.6095], ["Si", 0.1706, 0.33, 0.6107], ["Si", 0.3285, 0.6633, 0.6066], ["Si", 0.331, 0.1604, 0.6091], ["Si", 0.5016, 0.4942, 0.6074], ["Si", 0.6625, 0.8301, 0.6073], ["Si", 0.4952, 0.9928, 0.6093], ["Si", 0.6642, 0.3303, 0.6097], ["Si", 0.8352, 0.6607, 0.6069], ["Si", 0.8347, 0.1615, 0.6106], ["C", 0.1628, 0.6623, 0.593], ["C", 0.331, 0.9945, 0.5945], ["C", 0.1616, 0.1589, 0.5963], ["C", 0.3339, 0.4962, 0.5948], ["C", 0.4983, 0.8305, 0.5936], ["C", 0.4965, 0.3264, 0.5939], ["C", 0.6677, 0.6642, 0.5946], ["C", 0.8297, 0.9955, 0.5942], ["C", 0.6651, 0.1618, 0.5968], ["C", 0.831, 0.4937, 0.5938], ["C", 0.9991, 0.8277, 0.5936], ["C", 0.0014, 0.329, 0.5961], ["Si", 0.1658, 0.6662, 0.5519], ["Si", 0.3331, 0.9992, 0.5525], ["Si", 0.1655, 0.1654, 0.5535], ["Si", 0.3332, 0.4989, 0.5527], ["Si", 0.5003, 0.8338, 0.5521], ["Si", 0.4993, 0.3318, 0.5525], ["Si", 0.6672, 0.6665, 0.5524], ["Si", 0.8329, 0.9998, 0.5526], ["Si", 0.6665, 0.1659, 0.5536], ["Si", 0.833, 0.4989, 0.5523], ["Si", 0.0002, 0.8326, 0.5522], ["Si", 0.0007, 0.3325, 0.5534], ["C", 0.1667, 0.5, 0.5384], ["C", 0.3333, 0.8333, 0.5384], ["C", 0.1667, 1.0, 0.5384], ["C", 0.3333, 0.3333, 0.5384], ["C", 0.5, 0.6667, 0.5384], ["C", 0.5, 0.1667, 0.5384], ["C", 0.6667, 0.5, 0.5384], ["C", 0.8333, 0.8333, 0.5384], ["C", 0.6667, 1.0, 0.5384], ["C", 0.8333, 0.3333, 0.5384], ["C", 0.0, 0.6667, 0.5384], ["C", 0.0, 0.1667, 0.5384], ["Si", 0.1667, 0.5, 0.4964], ["Si", 0.3333, 0.8333, 0.4964], ["Si", 0.1667, 1.0, 0.4964], ["Si", 0.3333, 0.3333, 0.4964], ["Si", 0.5, 0.6667, 0.4964], ["Si", 0.5, 0.1667, 0.4964], ["Si", 0.6667, 0.5, 0.4964], ["Si", 0.8333, 0.8333, 0.4964], ["Si", 0.6667, 1.0, 0.4964], ["Si", 0.8333, 0.3333, 0.4964], ["Si", 0.0, 0.6667, 0.4964], ["Si", 0.0, 0.1667, 0.4964], ["C", 0.1667, 0.6667, 0.4824], ["C", 0.3333, 0.0, 0.4824], ["C", 0.1667, 0.1667, 0.4824], ["C", 0.3333, 0.5, 0.4824], ["C", 0.5, 0.8333, 0.4824], ["C", 0.5, 0.3333, 0.4824], ["C", 0.6667, 0.6667, 0.4824], ["C", 0.8333, 0.0, 0.4824], ["C", 0.6667, 0.1667, 0.4824], ["C", 0.8333, 0.5, 0.4824], ["C", 0.0, 0.8333, 0.4824], ["C", 0.0, 0.3333, 0.4824], ["Si", 0.1667, 0.6667, 0.4405], ["Si", 0.3333, 0.0, 0.4405], ["Si", 0.1667, 0.1667, 0.4405], ["Si", 0.3333, 0.5, 0.4405], ["Si", 0.5, 0.8333, 0.4405], ["Si", 0.5, 0.3333, 0.4405], ["Si", 0.6667, 0.6667, 0.4405], ["Si", 0.8333, 0.0, 0.4405], ["Si", 0.6667, 0.1667, 0.4405], ["Si", 0.8333, 0.5, 0.4405], ["Si", 0.0, 0.8333, 0.4405], ["Si", 0.0, 0.3333, 0.4405], ["C", 1.0, 0.5, 0.4267], ["C", 0.1667, 0.8333, 0.4267], ["C", 0.0, 0.0, 0.4267], ["C", 0.1667, 0.3333, 0.4267], ["C", 0.3333, 0.6667, 0.4267], ["C", 0.3333, 0.1667, 0.4267], ["C", 0.5, 0.5, 0.4267], ["C", 0.6667, 0.8333, 0.4267], ["C", 0.5, 1.0, 0.4267], ["C", 0.6667, 0.3333, 0.4267], ["C", 0.8333, 0.6667, 0.4267], ["C", 0.8333, 0.1667, 0.4267], ["Si", 1.0, 0.5, 0.3847], ["Si", 0.1667, 0.8333, 0.3847], ["Si", 0.0, 0.0, 0.3847], ["Si", 0.1667, 0.3333, 0.3847], ["Si", 0.3333, 0.6667, 0.3847], ["Si", 0.3333, 0.1667, 0.3847], ["Si", 0.5, 0.5, 0.3847], ["Si", 0.6667, 0.8333, 0.3847], ["Si", 0.5, 1.0, 0.3847], ["Si", 0.6667, 0.3333, 0.3847], ["Si", 0.8333, 0.6667, 0.3847], ["Si", 0.8333, 0.1667, 0.3847], ["C", 0.1667, 0.6667, 0.3707], ["C", 0.3333, 0.0, 0.3707], ["C", 0.1667, 0.1667, 0.3707], ["C", 0.3333, 0.5, 0.3707], ["C", 0.5, 0.8333, 0.3707], ["C", 0.5, 0.3333, 0.3707], ["C", 0.6667, 0.6667, 0.3707], ["C", 0.8333, 0.0, 0.3707], ["C", 0.6667, 0.1667, 0.3707], ["C", 0.8333, 0.5, 0.3707], ["C", 0.0, 0.8333, 0.3707], ["C", 0.0, 0.3333, 0.3707], ["H", 0.1667, 0.6667, 0.3469], ["H", 0.3333, 0.0, 0.3469], ["H", 0.1667, 0.1667, 0.3469], ["H", 0.3333, 0.5, 0.3469], ["H", 0.5, 0.8333, 0.3469], ["H", 0.5, 0.3333, 0.3469], ["H", 0.6667, 0.6667, 0.3469], ["H", 0.8333, 0.0, 0.3469], ["H", 0.6667, 0.1667, 0.3469], ["H", 0.8333, 0.5, 0.3469], ["H", 0.0, 0.8333, 0.3469], ["H", 0.0, 0.3333, 0.3469], ["Si", 0.0032, 0.5026, 0.0005], ["Si", 0.1698, 0.8359, 0.0005], ["Si", 0.0035, 0.0085, 0.0004], ["Si", 0.1694, 0.3412, 0.9992], ["Si", 0.3369, 0.6733, 0.0017], ["Si", 0.3319, 0.1692, 0.0011], ["Si", 0.5019, 0.5001, 0.998], ["Si", 0.6635, 0.8382, 0.9977], ["Si", 0.499, 0.0091, 0.0007], ["Si", 0.6714, 0.3401, 0.9987], ["Si", 0.8347, 0.6726, 0.9981], ["Si", 0.8337, 0.1732, 0.0019], ["C", 0.1675, 0.6678, 0.0145], ["C", 0.3323, 0.0038, 0.0154], ["C", 0.1677, 0.1741, 0.0144], ["C", 0.3378, 0.5045, 0.0134], ["C", 0.502, 0.8407, 0.0137], ["C", 0.5035, 0.3364, 0.0129], ["C", 0.6661, 0.6712, 0.0119], ["C", 0.8318, 0.0026, 0.0126], ["C", 0.6683, 0.1735, 0.014], ["C", 0.8367, 0.5059, 0.013], ["C", 0.0011, 0.8383, 0.0127], ["C", 0.0019, 0.3366, 0.0146], ["Si", 0.1664, 0.6664, 0.0561], ["Si", 0.3329, 0.0004, 0.0563], ["Si", 0.1667, 0.1681, 0.056], ["Si", 0.3344, 0.5002, 0.0555], ["Si", 0.5006, 0.8344, 0.0557], ["Si", 0.5011, 0.334, 0.0554], ["Si", 0.6661, 0.6674, 0.0548], ["Si", 0.8325, 0.9997, 0.0555], ["Si", 0.6666, 0.1683, 0.056], ["Si", 0.8339, 0.501, 0.0554], ["Si", 0.0001, 0.834, 0.0553], ["Si", 0.0007, 0.3338, 0.0562], ["C", 0.1667, 0.5, 0.0697], ["C", 0.3333, 0.8333, 0.0697], ["C", 0.1667, 1.0, 0.0697], ["C", 0.3333, 0.3333, 0.0697], ["C", 0.5, 0.6667, 0.0697], ["C", 0.5, 0.1667, 0.0697], ["C", 0.6667, 0.5, 0.0697], ["C", 0.8333, 0.8333, 0.0697], ["C", 0.6667, 1.0, 0.0697], ["C", 0.8333, 0.3333, 0.0697], ["C", 0.0, 0.6667, 0.0697], ["C", 0.0, 0.1667, 0.0697], ["Si", 0.1667, 0.5, 0.1118], ["Si", 0.3333, 0.8333, 0.1118], ["Si", 0.1667, 1.0, 0.1118], ["Si", 0.3333, 0.3333, 0.1118], ["Si", 0.5, 0.6667, 0.1118], ["Si", 0.5, 0.1667, 0.1118], ["Si", 0.6667, 0.5, 0.1118], ["Si", 0.8333, 0.8333, 0.1118], ["Si", 0.6667, 1.0, 0.1118], ["Si", 0.8333, 0.3333, 0.1118], ["Si", 0.0, 0.6667, 0.1118], ["Si", 0.0, 0.1667, 0.1118], ["C", 0.1667, 0.6667, 0.1258], ["C", 0.3333, 0.0, 0.1258], ["C", 0.1667, 0.1667, 0.1258], ["C", 0.3333, 0.5, 0.1258], ["C", 0.5, 0.8333, 0.1258], ["C", 0.5, 0.3333, 0.1258], ["C", 0.6667, 0.6667, 0.1258], ["C", 0.8333, 0.0, 0.1258], ["C", 0.6667, 0.1667, 0.1258], ["C", 0.8333, 0.5, 0.1258], ["C", 0.0, 0.8333, 0.1258], ["C", 0.0, 0.3333, 0.1258], ["Si", 0.1667, 0.6667, 0.1676], ["Si", 0.3333, 0.0, 0.1676], ["Si", 0.1667, 0.1667, 0.1676], ["Si", 0.3333, 0.5, 0.1676], ["Si", 0.5, 0.8333, 0.1676], ["Si", 0.5, 0.3333, 0.1676], ["Si", 0.6667, 0.6667, 0.1676], ["Si", 0.8333, 0.0, 0.1676], ["Si", 0.6667, 0.1667, 0.1676], ["Si", 0.8333, 0.5, 0.1676], ["Si", 0.0, 0.8333, 0.1676], ["Si", 0.0, 0.3333, 0.1676], ["C", 1.0, 0.5, 0.1815], ["C", 0.1667, 0.8333, 0.1815], ["C", 0.0, 0.0, 0.1815], ["C", 0.1667, 0.3333, 0.1815], ["C", 0.3333, 0.6667, 0.1815], ["C", 0.3333, 0.1667, 0.1815], ["C", 0.5, 0.5, 0.1815], ["C", 0.6667, 0.8333, 0.1815], ["C", 0.5, 1.0, 0.1815], ["C", 0.6667, 0.3333, 0.1815], ["C", 0.8333, 0.6667, 0.1815], ["C", 0.8333, 0.1667, 0.1815], ["Si", 1.0, 0.5, 0.2235], ["Si", 0.1667, 0.8333, 0.2235], ["Si", 0.0, 0.0, 0.2235], ["Si", 0.1667, 0.3333, 0.2235], ["Si", 0.3333, 0.6667, 0.2235], ["Si", 0.3333, 0.1667, 0.2235], ["Si", 0.5, 0.5, 0.2235], ["Si", 0.6667, 0.8333, 0.2235], ["Si", 0.5, 1.0, 0.2235], ["Si", 0.6667, 0.3333, 0.2235], ["Si", 0.8333, 0.6667, 0.2235], ["Si", 0.8333, 0.1667, 0.2235], ["C", 0.1667, 0.6667, 0.2375], ["C", 0.3333, 0.0, 0.2375], ["C", 0.1667, 0.1667, 0.2375], ["C", 0.3333, 0.5, 0.2375], ["C", 0.5, 0.8333, 0.2375], ["C", 0.5, 0.3333, 0.2375], ["C", 0.6667, 0.6667, 0.2375], ["C", 0.8333, 0.0, 0.2375], ["C", 0.6667, 0.1667, 0.2375], ["C", 0.8333, 0.5, 0.2375], ["C", 0.0, 0.8333, 0.2375], ["C", 0.0, 0.3333, 0.2375], ["H", 0.1667, 0.6667, 0.2613], ["H", 0.3333, 0.0, 0.2613], ["H", 0.1667, 0.1667, 0.2613], ["H", 0.3333, 0.5, 0.2613], ["H", 0.5, 0.8333, 0.2613], ["H", 0.5, 0.3333, 0.2613], ["H", 0.6667, 0.6667, 0.2613], ["H", 0.8333, 0.0, 0.2613], ["H", 0.6667, 0.1667, 0.2613], ["H", 0.8333, 0.5, 0.2613], ["H", 0.0, 0.8333, 0.2613], ["H", 0.0, 0.3333, 0.2613], ["O", 0.0039, 0.5062, 0.6437], ["O", 0.7998, 0.239, 0.8476], ["O", 0.333, 0.1445, 0.6452], ["Al", 0.3171, 0.989, 0.6625], ["O", 0.6342, 0.5705, 0.8387], ["O", 0.871, 0.9784, 0.752], ["O", 0.9872, 0.4944, 0.8611], ["O", 0.4652, 0.0905, 0.7389], ["Al", 0.1815, 0.934, 0.886], ["O", 0.5357, 0.2719, 0.8485], ["O", 0.3198, 0.7193, 0.8615], ["O", 0.7994, 0.4516, 0.8085], ["Al", 0.0024, 0.597, 0.8941], ["O", 0.1385, 0.5678, 0.9103], ["Al", 0.1085, 0.2632, 0.7267], ["Sn", 0.0082, 0.5427, 0.8161], ["O", 0.1921, 0.3333, 0.6471], ["O", 0.3398, 0.6765, 0.9649], ["O", 0.8236, 0.468, 0.6922], ["O", 0.2975, 0.2834, 0.9119], ["O", 0.1765, 0.5272, 0.8065], ["O", 0.6013, 0.1664, 0.7975], ["O", 0.1622, 0.8296, 0.6452], ["O", 0.4254, 0.8453, 0.803], ["O", 0.0413, 0.093, 0.9128], ["Al", 0.3544, 0.1394, 0.8442], ["O", 0.0042, 0.7856, 0.706], ["Al", 0.1951, 0.1281, 0.937], ["O", 0.1851, 0.8305, 0.9653], ["O", 0.1493, 0.6341, 0.6998], ["O", 0.8258, 0.6679, 0.9623], ["Al", 0.7249, 0.7306, 0.819], ["O", 0.6985, 0.3608, 0.9611], ["O", 0.6153, 0.5521, 0.9085], ["O", 0.3254, 0.6786, 0.6415], ["O", 0.6937, 0.1264, 0.6979], ["O", 0.5258, 0.6637, 0.7379], ["Al", 0.9461, 0.9155, 0.7217], ["Al", 0.954, 0.3125, 0.8727], ["O", 0.518, 0.4052, 0.6993], ["Al", 0.6697, 0.4778, 0.6697], ["O", 0.7924, 0.732, 0.7425], ["O", 0.7469, 0.828, 0.852], ["Al", 0.8399, 0.1057, 0.6828], ["O", 0.3055, 0.0091, 0.8152], ["Sn", 0.0042, 0.6453, 0.6721], ["O", 0.8431, 0.1507, 0.6461], ["Al", 0.2736, 0.5574, 0.8822], ["O", 0.1466, 0.3732, 0.8761], ["Al", 0.433, 0.4509, 0.9249], ["Sn", 0.1344, 0.7384, 0.7341], ["O", 0.3887, 0.4749, 0.7956], ["Al", 0.818, 0.3133, 0.7102], ["O", 0.6622, 0.3449, 0.645], ["Al", 0.6095, 0.6655, 0.8761], ["O", 0.246, 0.0068, 0.9207], ["O", 0.1911, 0.0819, 0.866], ["Sn", 0.5765, 0.2718, 0.7617], ["Al", 0.8512, 0.355, 0.9413], ["O", 0.4925, 0.0236, 0.9653], ["O", 0.9582, 0.2555, 0.7071], ["Al", 0.3166, 0.8528, 0.8339], ["O", 0.0339, 0.7658, 0.8863], ["Al", 0.5968, 0.9991, 0.79], ["Sn", 0.8726, 0.0688, 0.9357], ["Al", 0.5498, 0.0039, 0.7208], ["O", 0.8797, 0.7547, 0.7995], ["Al", 0.1406, 0.204, 0.8815], ["O", 0.8374, 0.658, 0.6444], ["O", 0.8368, 0.9422, 0.6939], ["Al", 0.4576, 0.8731, 0.8818], ["Al", 0.6826, 0.2869, 0.8297], ["O", 0.7866, 0.0528, 0.8022], ["Al", 0.6842, 0.8229, 0.7548], ["O", 0.3427, 0.9605, 0.8676], ["O", 0.1745, 0.3633, 0.9626], ["O", 0.7646, 0.3082, 0.7463], ["O", 0.6524, 0.8504, 0.9599], ["O", 0.1208, 0.0988, 0.7216], ["Al", 0.725, 0.53, 0.9374], ["O", 0.0123, 0.4872, 0.9634], ["O", 0.3537, 0.2253, 0.762], ["Al", 0.6236, 0.5767, 0.7228], ["O", 0.6192, 0.7576, 0.7921], ["Al", 0.7977, 0.8087, 0.6644], ["O", 0.4221, 0.54, 0.8648], ["O", 0.5184, 0.4879, 0.6437], ["O", 0.2615, 0.4226, 0.7145], ["O", 0.4085, 0.8637, 0.9196], ["O", 0.9513, 0.944, 0.644], ["Al", 0.2551, 0.2727, 0.7885], ["Al", 0.4475, 0.4513, 0.8335], ["Sn", 0.3584, 0.4196, 0.675], ["O", 0.5114, 0.4896, 0.9612], ["O", 0.8797, 0.252, 0.9116], ["O", 0.0788, 0.0749, 0.7995], ["O", 0.4572, 0.8427, 0.7008], ["Al", 0.369, 0.6473, 0.7162], ["O", 0.9918, 0.6253, 0.7665], ["Al", 0.2823, 0.0783, 0.7323], ["O", 0.3155, 0.2708, 0.8261], ["Sn", 0.1034, 0.9039, 0.7991], ["O", 0.6483, 0.8232, 0.645], ["O", 0.9609, 0.1435, 0.8633], ["Sn", 0.3724, 0.6474, 0.7864], ["Al", 0.8233, 0.6183, 0.7694], ["O", 0.5811, 0.7988, 0.8979], ["O", 0.5704, 0.9715, 0.8521], ["O", 0.8461, 0.4898, 0.9168], ["O", 0.6457, 0.4836, 0.7576], ["Al", 0.4734, 0.7908, 0.6634], ["O", 0.1235, 0.7549, 0.8229], ["O", 0.3628, 0.57, 0.9202], ["Al", 0.335, 0.9433, 0.9437], ["O", 0.4407, 0.6269, 0.6827], ["O", 0.1695, 0.9171, 0.7566], ["Al", 0.9481, 0.1009, 0.7805], ["O", 0.2867, 0.9838, 0.6999], ["Sn", 0.7706, 0.0281, 0.8471], ["Al", 0.1913, 0.525, 0.9446], ["O", 0.2897, 0.6813, 0.749], ["O", 0.0989, 0.2679, 0.7668], ["O", 0.6074, 0.9463, 0.7533], ["O", 0.0114, 0.0358, 0.964], ["O", 0.833, 0.1902, 0.9647], ["O", 0.3188, 0.1662, 0.9656], ["O", 0.4668, 0.9649, 0.6463], ["Al", 0.4905, 0.7638, 0.9347], ["O", 0.7117, 0.6521, 0.688]]}, "definitions": "The barrier for holes is the channel's valence edge less the insulator's, and that for electrons is the insulator's conduction edge less the channel's. By our own rule, the glass's valence edge passes over one filled level for every 20 anions, which in oxides usually puts it 0.2 to 0.7 eV under the highest, and with nitrogen can put it further. Its conduction edge passes over up to as many empty levels that are spread over fewer than ten atoms.", "notes_on_the_results": {"why_null": "Most of this design's stacks have no gap, so charge can cross their interfaces and pin the line-up. The mean barriers are left null, as are those of each stack with no gap."}, "run_times": ["r²SCAN and HSE06 on the channel's crystal (8 atoms): 8 s on 16 vCPUs (Intel Xeon).", "melt, quench and vibrations of the glass with PET-MAD, 6 runs (117 atoms): 1,785 to 2,084 s each on 4 vCPUs (AMD EPYC, Intel Xeon).", "r²SCAN relaxation of the glass in the DFT code, 6 runs (117 atoms): 78 to 272 s each on 16 vCPUs (AMD EPYC).", "levels of the glass in the DFT code, once with HSE06 and twice with dielectric-dependent PBE0, 6 runs (117 atoms): 164 to 583 s each on 16 vCPUs (AMD EPYC, Intel Xeon).", "melt and quench of the insulator on the channel with PET-MAD, 10 runs (297 atoms): 1,209 to 7,583 s each on 16 vCPUs (AMD EPYC).", "r²SCAN relaxation of the stack in the DFT code, 10 runs (393 atoms): 218 to 491 s each on 16 vCPUs (AMD EPYC, Intel Xeon)."]}